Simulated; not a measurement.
{"formula": "Tl2MnOsO6", "space_group": "Fm-3m", "property": "band gap", "method": {"name": "HSE06, without phonons or spin–orbit coupling", "program": "dft", "known_error": "In our tests on 44 magnetic insulators of 3d metals, HSE06 missed the measured gap, mostly an edge of absorption, by 0.7 eV on average, and was usually too wide."}, "notes": ["Whether the gap is direct is judged in the zone of the magnetic cell, which is twice as large as the crystal's primitive cell and folds its bands.", "Spin–orbit coupling, which is left out, may narrow or close this gap.", "In our tests on 202 insulators with thallium, it took 0.15 eV off the gap in the median, and up to 1.0.", "HSE06 can hold up moments and open a false gap in a compound that is really a metal, as many with one d electron or a mixed valence are.", "HSE06 with spin–orbit coupling isn't set up here for magnets.", "The remaining notes are on the crystal's structure and ground state.", "r²SCAN+U can choose the wrong magnetic order, or give one to a crystal that really has none."], "caution": "The crystal's structure or ground state is in some doubt; see the notes after the results.", "structure": {"cell": {"a": 8.11}, "sites": [["Tl", "8c", 0.25, 0.25, 0.25], ["Mn", "4a", 0, 0, 0], ["Os", "4b", 0.5, 0.5, 0.5], ["O", "24e", 0.2701, 0, 0]], "relaxed_in": "r²SCAN+U (U = 1.7 eV on Mn)", "starting_structure": "a calculated one from the Open Quantum Materials Database"}, "values": {"band_gap_eV": 0.16, "gap_type": "indirect", "least_direct_gap_eV": 0.69, "band_gap_with_spin_orbit_eV": null, "sizes_of_the_largest_moments_within_atomic_spheres_μB": {"Mn": 4.26}}, "ground_state": {"method": "r²SCAN+U", "program": "dft", "energy_above_hull_meV_per_atom": 81, "band_gap_eV": 0.0, "band_gap_with_spin_orbit_eV": 0.0, "magnetic_order": "antiferromagnetic"}, "notes_on_the_results": {"notes": ["The remaining notes are on the crystal's structure and ground state.", "The crystal comes out as a metal with its U, which suits insulators: a U favours moments, and an order of charges or orbitals that would open a gap can be missed."]}, "run_times": {"this_property": ["HSE06 single point with band energies, 3 runs (20 atoms, 64 k-points, spin-polarised): from 97 s to 2.2 min (both of those: bands at 2 k-points) on 16 vCPUs (Intel Xeon), summing to 5.5 min.", "PBEsol+U single point, 2 runs (20 atoms, 16 k-points, spin-polarised): 9 to 13 s each on 4 vCPUs (Intel Xeon).", "PBEsol+U search for the lowest filling of the orbitals (20 atoms, 16 k-points, spin-polarised, light settings): 17 s on 4 vCPUs (Intel Xeon).", "Together these used 91 vCPU-minutes."]}}